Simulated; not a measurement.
{"formula": "TbCo9Si4", "space_group": "I4/mcm", "property": "magnetic moments under pressure", "method": {"name": "r²SCAN, from cells of slightly less and more volume with the shape and atoms relaxed, at 0 K", "program": "our DFT code", "known_error": "In our tests of r²SCAN on three strongly magnetic metals, the net moment's fall with pressure was within 12% of the measured one in two of them, but three times too small in YFe₂, and in 29 crystals whose d ln m/d ln V was 1 or more, another meta-GGA found no magnetic order in half, and typically differed by a factor of two in the rest; none of those tests used our PAW files with 4f in the core."}, "notes": ["The remaining notes are on the crystal's structure and ground state.", "Tb is calculated as trivalent, with its 4f electrons held in the core, so their moment and levels are left out. Its PAW file is pslibrary's, regenerated with an added f projector that was set by agreement with VASP.", "r²SCAN puts the magnetic metals Cr, Fe and Co too low in energy beside many of their compounds, so one that has been made can seem unstable, most of all where that element is among its competing phases.", "r²SCAN can give a metal moments that are too large, or that the real one lacks, and can choose the wrong order."], "caution": "Some of these results are doubtful; see the notes after them.", "values": {"log_moment_slope_with_log_volume": 0.86, "hydrostatic_bulk_modulus_GPa": 200}, "structure": {"cell": {"a": 7.647, "c": 11.54}, "sites": [["Tb", "4a", 0, 0, 0.25], ["Co", "4d", 0, 0.5, 0], ["Co", "16k", 0.0684, 0.1961, 0], ["Co", "16l", 0.1296, 0.6296, 0.3194], ["Si", "16l", 0.1673, 0.6673, 0.1247]], "relaxed_in": "r²SCAN", "starting_structure": "a measured one from the Crystallography Open Database"}, "ground_state": {"method": "r²SCAN", "program": "our DFT code", "energy_above_hull_meV_per_atom": 7, "magnetic_order_without_4f_moments": "ferromagnetic"}, "notes_on_the_results": {"notes": ["With 2% less and more volume (steps of 0.02 in ln V), and the shape and atoms relaxed, in the same magnetic order, the pressure changes by +4.19 and −3.80 GPa, which is a bulk modulus of 200 GPa. Each 1% of volume changes a by 0.31% and c by 0.38%.", "The integral of the spin density's size, which is 0.89 μB per atom, changes by −1.66% when squeezed and by +1.78% when stretched, so d ln m/d ln V is 0.86. The net moment changes by −0.085 and +0.106 μB per formula unit.", "Its elastic constants didn't settle whether the structure is mechanically stable, and these results are for it with its symmetry kept."]}, "run_times": {"this_property": ["Our DFT code, r²SCAN relaxation in a fixed cell, 5 runs (28 atoms, 7×7×7 k-mesh, spin-polarised): from 1.9 min (2 steps) to 2.5 min (4 steps) on 16 vCPUs (Intel Xeon), summing to 10 min."]}}